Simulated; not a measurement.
{"formula": "CaGa2Se4", "space_group": "Fddd", "property": "point defect", "of": {"defect": "interstitial Ga"}, "method": {"name": "HSE06 supercell at one k-point, with the atoms held where r²SCAN left them after a search in PBEsol, and corrected for its size", "program": "VASP 6.6.1, with our DFT code for the band gap and the permittivities, and pydefect 0.10.1 for the correction"}, "notes": ["Charges from +3 to +1 were calculated, in a supercell of 56 atoms whose images lie 12.3 Å apart. There, at one mean-value k-point, away from Γ, VASP relaxed eight defect structures with PBEsol, and then, with r²SCAN, the best at each charge that the defect held. A relaxation stops, often at its first step in the second functional, once it is predicted to gain under 4 meV more in the first or 8 meV in the second, and that gain is counted. One that runs out of steps may have up to 50 meV left. The size correction (after Kumagai and Oba) uses a static permittivity of 9.8 to 12.6 by axis.", "Only its likeliest places were calculated, so a lower one may have been missed. Only the nearest neighbours are listed, so longer bonds may be left out.", "The remaining notes are on the crystal's structure and ground state.", "The gap in r²SCAN is typically 20 to 30% too narrow, by our tests."], "caution": "Some of these results are doubtful; see the notes after them.", "structure": {"origin_choice": 2, "cell": {"a": 12.737, "b": 21.107, "c": 21.213}, "sites": [["Ca", "8a", 0.125, 0.125, 0.125], ["Ca", "8b", 0.125, 0.125, 0.625], ["Ca", "16g", 0.125, 0.125, 0.3729], ["Ga", "32h", 0.0848, 0.3044, 0.2497], ["Ga", "32h", 0.1237, 0.2612, 0.7506], ["Se", "32h", 0.0021, 0.0932, 0.2486], ["Se", "32h", 0.016, 0.083, 0.7514], ["Se", "32h", -0.0016, 0.2502, 0.1631], ["Se", "32h", 0.0016, 0.2501, 0.6636]], "relaxed_in": "r²SCAN", "starting_structure": "a measured one from the Crystallography Open Database"}, "values": {"host_band_gap_eV": 3.03, "stable_charges": null, "transition_levels": [{"charges": "+3/+1", "above_valence_band_eV": 0.42, "below_conduction_band_eV": 2.61}, {"charges": "+1/0", "above_valence_band_eV": null, "below_conduction_band_eV": null}]}, "ground_state": {"method": "r²SCAN", "program": "our DFT code", "energy_above_hull_meV_per_atom": 0, "magnetic_order": "none"}, "notes_on_the_results": {"notes": ["VASP then ran HSE06 on three of the defect's structures and on the perfect cell, with the atoms held. Those are the states that were stable in r²SCAN or might become so, and the hybrid hasn't tested any other charge. The valence-band top is the perfect cell's highest level, moved by r²SCAN's step from its k-point to the true top, and the gap of 3.0 eV is HSE06's by our DFT code.", "The study in r²SCAN has these doubts. No charge more negative than +1 was calculated. The defect may rearrange again to take more carriers, so which of those are stable isn't known. The hybrid ran only on its structures, so a level beside a charge of 0 isn't settled here either.", "As the Fermi level rises through the gap, the defect's charge seems to go from +3 to +1, then 0. (+3/+1) lies 0.42 eV above the valence-band top and 2.61 eV below the conduction-band bottom. It takes more than one electron at once (negative U), and there the charge +2 lies 0.30 eV higher. (+1/0) isn't settled: at a charge of 0, its electron might trap itself in so polar a crystal, and no distortion that would trap it was calculated. It isn't known whether the defect can turn negative.", "Counting from the valence-band top, the study from r²SCAN's energies, in the same gap, has (+3/+1) at 0.35 eV; (+1/0) not settled. Not all of that study's levels are settled.", "At a charge of +3, it has 4 Se at 2.44 Å, and 2 Se atoms have moved 0.8 Å towards it. At a charge of +1, it has 6 Se at 2.87 to 3.42 Å, 4 Ga at 3.33 to 3.44 Å and 2 Ca at 3.38 Å.", "HSE06 often makes so wide a gap too narrow, by a few tenths of an eV or, in the widest, by over 2 eV, so levels may lie further from one edge or both than is given, and one just inside the true gap may be missed.", "The remaining notes are on the crystal's structure and ground state.", "An estimate puts this formula's other structure higher. It rests on a stored DFT result in our DFT code's r²SCAN+rVV10, shifted by a fit to the scale of our DFT code's r²SCAN. Only the shift depends on a structure that a learned potential relaxed."], "on_the_method": {"known_error": "This sort of defect wasn't checked systematically, but donors' levels deeper than 0.1 eV were 0.3 eV from measured ones on average, and anion vacancies' 0.5 eV."}}, "run_times": {"this_property": ["Our DFT code, r²SCAN single point (56 atoms, 2×2×2 k-mesh): 39 s on 4 vCPUs (AMD EPYC).", "Our DFT code, HSE06 single point with band energies (56 atoms, 4 k-points, bands at 3 k-points): 15 min on 32 vCPUs (AMD EPYC).", "Our DFT code, r²SCAN single point with band energies (56 atoms, 3×3×3 k-mesh, bands at 4 k-points): 35 s on 16 vCPUs (AMD EPYC).", "Our DFT code, r²SCAN DFPT Γ-point phonons, permittivity and Born charges with their ground state (56 atoms, 16 k-points, further k-points of its own for the field's response): 9.6 min on 16 vCPUs (AMD EPYC).", "pydefect, finite-size charge corrections, 14 runs: 2 to 6 s each on 4 vCPUs, summing to 36 s.", "Its runs, timed or not, include those on the perfect crystal, and the semilocal search for the defect's structures."]}}